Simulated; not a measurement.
{"subject": "Segregation of Zr to the coincidence interface of Rh(111) with Al-terminated α-Al2O3(0001)", "series": ["Guests at the coincidence interface of Rh(111) with Al-terminated α-Al2O3(0001), in which the guest changes", "Zr at the interfaces of Rh (fcc), in which the other material or the faces that meet changes"], "method": "Plane-wave PAW r²SCAN, at a cutoff of 540 eV, with no spin–orbit coupling, zero-point energy or entropy. The periodic cell has 164 sites and one guest for every 0.75 nm² of the interface, 9.3 Å from its images. Its size is fixed, and its second interface, whose atoms are held, is 15.2 Å away across the Rh. The learned potential PET-MAD proposed forms at the interface from 19 starts. r²SCAN relaxed 5 of those forms, mostly the likeliest to be lowest. The perfect crystal, in a cell of 108 sites, was searched likewise. The starts had the guest both on sites and in holes, and an atom that it replaces goes to the perfect crystal. One of the forms at the interface came instead from our search for this guest's hops. A guest beside a vacancy wasn't tried, and a large one may lie lower there. Nor was it tried on the sites of the Al2O3 or inside that, where it may lie lower. Relaxations ran to 0.015 eV/Å, looser than the program's default, on 6 k-points with a Gaussian smearing of 0.25 eV. Each energy is a single point on 33 k-points, at a smearing of 0.15 eV, with a search for lower electronic states, extrapolated to no smearing. In those the program solves a few k-points and interpolates to the rest, which isn't its default, and the search's trials take a coarser mesh. The other cells' meshes are about as dense. The other methods are such single points on r²SCAN's lowest structures, scaled to their own volume of Rh: PBEsol (510 eV, lengths × 0.9943) and RPBE (510 eV, lengths × 1.0142). Neighbours are an element's atoms up to 1.25 times as far as its nearest. A segregation energy is a form's energy less that of the guest's lowest form in the perfect crystal, so a negative one means that the interface binds it. Whether the guest would dissolve or precipitate isn't tested.", "known_errors": "In our tests on 6 cases at interfaces, twice the area moved the lowest segregation energy by 0.04 eV on average (8% of the mean size, and at most 0.11 eV), and the change in the work of separation by 0.07 eV on average (8% of the mean size, and at most 0.18 eV). Harder searches on other potentials found a form over 0.05 eV lower, in the bulk or at the interface, in none of 20 random cases, and on the faces in 4 of 20. None of those tests had a compound wire or SiO2. ", "lab_check": "Too few measurements could be compared to pass or fail our segregation energies at interfaces. Against the only one, a loosely measured enthalpy at Al's interface with Al₂O₃, r²SCAN bound the guest too weakly, by 57% of the measured size.", "clean_interface": {"method": "r²SCAN", "surface_cells_of_wire_and_partner": [3, 1], "angle_between_their_shortest_lattice_vectors_deg": 30.0, "wire_strain_percent": 0, "partner_principal_strains_percent": [-2.2, -2.2], "wire_thickness_A": 15.2, "partner_thickness_A": 9.7, "wire_atoms_in_a_full_layer": 12, "wire_atoms_added_at_the_interface": 0, "wires_outer_layers": [{"atoms": 12, "spacing_from_the_partners_first_layer_A": 1.94}], "pairs_across_the_interface": {"Rh-Al": {"shortest_A": 2.54, "within_3.16_A": {"pairs_per_nm2": 16.0, "mean_A": 2.54}}, "Rh-O": {"shortest_A": 2.33, "within_2.5_A": {"pairs_per_nm2": 16.0, "mean_A": 2.33}}}, "work_of_separation_J_m2": 1.43, "work_of_parting_one_layer_within_the_wire_J_m2": 4.7, "found_by": "learned potentials' searches over translations and the number of the wire's atoms, with the lowest forms relaxed in r²SCAN. The orientation and termination were chosen, and the interface was kept sharp.", "works_between_the_materials": "They're of this form in a slab with the oxide's far face bare, since a second interface raises them."}, "doubts": ["Some of these results are doubtful; see the notes after them."], "in_the_perfect_crystal": [{"form": "in place of Rh", "r²SCAN": {"site_without_the_guest": {"neighbours": "12 Rh at a mean 2.69 Å", "Voronoi_volume_A3": 13.7}, "guest_to_neighbours_A": {"Rh": [2.72, 2.72, 2.72, 2.72, 2.72, 2.72, 2.72, 2.72, 2.72, 2.72, 2.72, 2.72]}, "guest_Voronoi_volume_A3": 14.2, "largest_move_of_the_host_A": 0.04, "guest_Bader_charge_e": 1.73}}], "at_the_interface": [{"form": "in place of Rh, 3.1 Å from the plane (the roomiest site)", "such_places_per_nm2": 5.33, "r²SCAN": {"site_without_the_guest": {"neighbours": "12 Rh at a mean 2.70 Å", "Voronoi_volume_A3": 13.8}, "guest_to_neighbours_A": {"Rh": [2.71, 2.71, 2.71, 2.71, 2.71, 2.71, 2.72, 2.72, 2.72, 2.77, 2.77, 2.77]}, "guest_Voronoi_volume_A3": 14.4, "largest_move_of_the_host_A": 0.07, "guest_Bader_charge_e": 1.75, "segregation_energy_eV": -0.37}}, {"form": "in place of Rh, 3.2 Å from the plane", "such_places_per_nm2": 5.33, "r²SCAN": {"site_without_the_guest": {"neighbours": "12 Rh at a mean 2.68 Å", "Voronoi_volume_A3": 13.5}, "guest_to_neighbours_A": {"Rh": [2.67, 2.67, 2.67, 2.7, 2.7, 2.7, 2.71, 2.71, 2.71, 2.74, 2.74, 2.74]}, "guest_Voronoi_volume_A3": 14.0, "largest_move_of_the_host_A": 0.06, "guest_Bader_charge_e": 1.73, "segregation_energy_eV": -0.31}}, {"form": "in place of Rh, 3.1 Å from the plane", "such_places_per_nm2": 5.33, "r²SCAN": {"site_without_the_guest": {"neighbours": "12 Rh at a mean 2.68 Å", "Voronoi_volume_A3": 13.5}, "guest_to_neighbours_A": {"Rh": [2.67, 2.67, 2.67, 2.7, 2.7, 2.7, 2.71, 2.71, 2.71, 2.75, 2.75, 2.75]}, "guest_Voronoi_volume_A3": 14.0, "largest_move_of_the_host_A": 0.06, "guest_Bader_charge_e": 1.73, "segregation_energy_eV": -0.3}}], "lowest_form": {"segregation_energy_eV": {"r²SCAN": -0.37, "PBEsol": -0.36, "RPBE": -0.34}, "agreement": "The methods agree on the sign. In r²SCAN, PBEsol and RPBE the interface binds the guest. They span 0.03 eV, or 8% of the largest."}, "cohesion": {"method": "The cell is parted between its two materials by 13 Å of vacuum, with a dipole correction, and relaxed. The change in the work of separation is the guest's energy on the faces less that in its lowest form at the interface (Rice and Wang's measure), so a positive one strengthens it and a negative one embrittles it. This is ideal brittle parting, with no plasticity, and it matters only as far as the guest gathers there. r²SCAN relaxed 2 of the potential's forms on the faces. The two materials stay joined at the cell's second interface.", "lab_check": "This sort missed its lab check, of the sign of a guest's effect on adhesion. With the guest in the lowest form that counted on either face, r²SCAN (in some cases r²SCAN+rVV10) had the right sign in 12 of 13 cases where it lowers a measured adhesion, and in 6 of 11 where it raises one (3 of 11 before we found values on oxides' faces unsound, and stopped counting them). With the guest kept on the wire's face those were 9 of 13 and 9 of 11. Most of the measurements are loose, and a bare face can be far more reactive than a real one.", "doubts": ["Some of these results are doubtful; see the notes after them."], "with_the_guest_on_the_face_of_the_wire": {"form": "in place of Rh, 2.0 Å beneath the outermost plane of the face of Rh", "r²SCAN": {"site_without_the_guest": {"neighbours": "12 Rh at a mean 2.68 Å", "Voronoi_volume_A3": 13.5}, "guest_to_neighbours_A": {"Rh": [2.66, 2.66, 2.66, 2.7, 2.7, 2.7, 2.7, 2.7, 2.7, 2.78, 2.78, 2.78]}, "guest_Voronoi_volume_A3": 14.1, "largest_move_of_the_host_A": 0.11, "guest_Bader_charge_e": 1.74, "change_in_work_function_eV": -0.05, "segregation_energy_eV": -0.4}, "change_in_work_of_separation_eV_per_guest": {"r²SCAN": -0.03, "PBEsol": -0.03, "RPBE": -0.02}, "at_this_coverage": {"r²SCAN": {"J_m2": -0.01, "percent_of_the_clean_work": -0.4}}, "agreement": "In r²SCAN, PBEsol and RPBE the value is within 0.05 eV of zero."}, "with_the_guest_on_the_face_of_the_other_material": "No value is given. In this cell a guest there can trade electrons with the wire, through the second interface, which it couldn't once they were parted. ", "notes_on_the_results": {"doubts": ["In r²SCAN, on the faces, the cell without the guest is magnetic, which may be an artefact."]}}, "structure": {"about": "The lowest form at the interface, relaxed in r²SCAN, in Å, from the guest outwards. The interface is normal to z.", "cell": [[8.062, 4.655, 0.0], [-8.062, 4.655, 0.0], [0.0, 0.0, 24.9]], "atoms": "Zr 0.00 0.00 0.00; Rh -1.35 -2.34 -0.08; Rh 2.71 0.00 -0.08; Rh -1.35 2.35 -0.08; Rh -2.71 0.00 -0.10; Rh 1.35 2.35 -0.10; Rh 1.36 -2.34 -0.10; Rh 1.46 -0.84 2.14; Rh -1.46 -0.84 2.14; Rh 0.00 1.69 2.14; Rh -1.35 0.78 -2.29; Rh 0.00 -1.56 -2.29; Rh 1.36 0.78 -2.29; Rh 2.61 1.51 2.10; Rh -2.61 1.51 2.10; Rh 0.00 -3.01 2.10; Rh -2.68 -1.55 -2.26; Rh 0.00 3.09 -2.26; Rh 2.68 -1.55 -2.26; Al 0.00 0.00 4.05; Rh -4.04 -0.69 2.10; Rh 4.05 -0.69 2.10; Rh 0.00 -4.65 -0.07; Rh -4.03 2.33 -0.07; Rh 4.03 2.33 -0.07; Rh 4.03 0.78 -2.27; Rh -4.03 0.78 -2.27; Rh -1.34 -0.77 -4.47; Rh 1.34 -0.77 -4.47; Rh 0.00 1.55 -4.47; O -1.46 -0.80 4.45; O 0.04 1.66 4.45; O 1.42 -0.86 4.45; O -2.60 1.46 4.44; O 0.03 -2.98 4.44; O 2.57 1.52 4.44; Rh -5.37 0.00 -0.08; Rh 5.38 0.00 -0.10; Rh -2.70 1.56 -4.50; Rh 0.00 -3.12 -4.50; Rh 2.70 1.56 -4.50; O -4.00 -0.66 4.44; O 2.57 -3.13 4.44; O 1.43 3.79 4.44; Rh 5.44 1.50 2.10; Rh -5.44 1.50 2.10; Rh -5.37 -1.55 -2.27; Rh 5.37 -1.55 -2.27; Al -1.34 -2.33 5.42; Al -1.34 2.33 5.42; Al 2.69 0.00 5.42; O 4.07 -0.66 4.44; Rh -2.68 -3.10 -4.47; Rh -4.02 -0.77 -4.47; Rh 2.68 -3.10 -4.47; Rh -1.35 3.87 -4.47; Rh 1.35 3.87 -4.47; Rh 4.03 -0.77 -4.47; Al -4.03 2.33 4.04; Al 0.00 -4.65 4.04; Al 4.03 2.33 4.04; Al -2.69 0.00 5.68; Al 1.35 -2.33 5.68; Al 1.35 2.33 5.68; Rh 0.00 0.00 -6.67; O -0.09 -1.60 6.60; O -1.34 0.88 6.60; O 1.43 0.72 6.60; Rh 6.64 -0.81 2.10; Rh -6.64 -0.81 2.10; Rh -6.72 0.77 -2.27; Rh 6.72 0.77 -2.27; Rh -1.34 -2.33 -6.66; Rh -1.34 2.33 -6.66; Rh 2.69 0.00 -6.66; O 5.46 1.47 4.44; Rh -2.69 0.00 -6.68; Rh 1.35 -2.33 -6.68; Rh 1.34 2.33 -6.68; O -2.60 -1.60 6.60; O -0.09 3.06 6.60; O 2.70 -1.45 6.60; Al 0.00 0.00 7.54; Al -5.37 0.00 5.41; O -1.34 -3.78 6.60; O -2.60 3.05 6.60; O 3.95 0.73 6.60; O -4.12 0.73 6.60; Al 5.38 0.00 5.67; O 6.60 -0.80 4.44; Rh -4.03 2.33 -6.68; Rh 0.00 -4.65 -6.68; Rh -4.03 -2.33 -6.68; Al -1.34 -2.33 8.02; Al -1.34 2.33 8.02; Al 2.69 0.00 8.02; Rh -5.37 0.00 -6.66; Rh 5.38 0.00 -6.68; O -5.37 -1.45 6.60; Al -4.03 -2.33 7.54; Al -4.03 2.33 7.54; Al 0.00 -4.65 7.54; O -1.26 -0.70 8.81; O 0.02 1.45 8.81; O 1.24 -0.74 8.81; Rh -1.34 0.79 -8.85; Rh 1.35 0.77 -8.85; Rh -0.01 -1.55 -8.85; Rh -2.68 -1.56 -8.84; O -2.79 1.59 8.80; O 0.02 -3.21 8.80; Rh 2.69 -1.54 -8.84; Rh -0.01 3.10 -8.84; O 2.77 1.62 8.80; O -6.63 0.72 6.60; Al -5.37 0.00 8.01; O -4.01 -0.88 8.80; O 2.77 -3.03 8.80; O 1.24 3.92 8.80; O 4.05 -0.88 8.80; Rh -1.34 -3.87 -8.85; Rh -2.68 3.10 -8.85; Rh 4.02 0.77 -8.85; Rh -4.04 0.77 -8.85; Al 0.00 0.00 10.11; Al -2.68 0.00 9.86; Al 1.35 -2.33 9.86; Al 1.35 2.33 9.86; O 5.27 1.59 8.80; Rh -5.37 -1.54 -8.85; O -1.38 0.71 10.98; O 0.08 -1.55 10.98; O 1.31 0.84 10.98; Rh -1.34 -0.76 -11.01; Rh 0.01 1.55 -11.01; Rh 1.34 -0.78 -11.01; Rh -6.71 0.77 -8.85; Al -4.03 -2.33 10.11; Al -4.03 2.33 10.11; O 6.80 -0.70 8.80; Al 5.38 0.00 9.86; O -2.72 -1.48 10.98; O 0.08 3.10 10.98; O 2.65 -1.62 10.98; Rh -2.69 1.55 -11.01; Rh 0.01 -3.11 -11.01; Rh 2.69 1.56 -11.01; O -3.95 0.78 10.98; O 1.31 -3.81 10.98; O 2.65 3.04 10.98; Rh -4.02 -0.78 -11.01; Rh 2.69 -3.09 -11.01; Rh 1.34 3.87 -11.01; O 4.11 0.78 10.98; Rh 4.04 -0.78 -11.01; Al -1.34 -2.33 11.57; Al -1.34 2.33 11.57; Al 2.69 0.00 11.57; O 5.34 -1.48 10.98; Rh 5.37 1.55 -11.01; Al -5.37 0.00 11.57; O 6.68 0.71 10.98; Rh 6.72 -0.76 -11.01; Al -8.06 0.00 10.11"}, "notes_on_the_results": {"doubts": ["Some forms at the interface were set aside, since their host stayed below the clean cell's energy without the guest. So that cell isn't its own lowest form.", "A form at the interface that relaxed about 0.6 eV lower isn't counted, since in it the host took a lower form of its own, whose gain isn't in that figure.", "In r²SCAN, at the interface, the cell without the guest is magnetic, which may be an artefact."]}, "run_times": ["relaxations with the learned potential PET-MAD, which propose the guest's sites, 3 runs (108 to 164 atoms): 189 to 224 s each on 16 vCPUs (Intel Xeon).", "r²SCAN relaxation, 12 runs (108 to 164 atoms): 141 to 1,442 s each on 8 vCPUs (AMD EPYC, AMD EPYC 9755, Intel Xeon).", "r²SCAN single point, with a search for lower electronic states, in the DFT code, 5 runs (108 to 164 atoms): 40 to 174 s each on one H100.", "r²SCAN single point, with a search for lower electronic states, in the DFT code (108 atoms): 633 s on 16 vCPUs (Intel Xeon).", "PBEsol stresses of the perfect crystal, for its lattice, in the DFT code (1 atoms): 6 s on 16 vCPUs (AMD EPYC).", "PBEsol single point, with a search for lower electronic states, in the DFT code (108 atoms): 153 s on 16 vCPUs (Intel Xeon).", "PBEsol single point, with a search for lower electronic states, in the DFT code, 2 runs (108 to 164 atoms): 31 to 33 s each on one H200.", "RPBE stresses of the perfect crystal, for its lattice, in the DFT code (1 atoms): 5 s on 16 vCPUs (AMD EPYC).", "RPBE single point, with a search for lower electronic states, in the DFT code (108 atoms): 377 s on 16 vCPUs (AMD EPYC 9755).", "RPBE single point, with a search for lower electronic states, in the DFT code, 4 runs (108 to 164 atoms): 22 to 61 s each on one H100.", "r²SCAN single point, with a search for lower electronic states, in the DFT code, 3 runs (164 atoms): 1,490 to 2,210 s each on 32 vCPUs (AMD EPYC, Intel Xeon).", "PBEsol single point, with a search for lower electronic states, in the DFT code (164 atoms): 314 s on 32 vCPUs (AMD EPYC).", "RPBE single point, with a search for lower electronic states, in the DFT code (164 atoms): 445 s on 32 vCPUs (AMD EPYC).", "r²SCAN relaxation (164 atoms): 21 s on one H200.", "r²SCAN relaxation, 3 runs (164 atoms): 238 to 569 s each on 16 vCPUs (AMD EPYC, Intel Xeon).", "PBEsol single point, with a search for lower electronic states, in the DFT code, 2 runs (164 atoms): 48 to 54 s each on one H100."]}